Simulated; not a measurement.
{"material": "amorphous SiO₂/largely crystalline HfO₂ with an oxide layer of 75% Sn and 25% Nb", "family": "dipole layers between amorphous silica and largely crystalline hafnia", "design": {"dopant": "Sn", "codopant": "Nb", "share": 25}, "added_cations_1e14_per_cm2": {"Nb": 1.81, "Sn": 5.44}, "method": "Learned potentials made this structure. NEP89 quenched the two films, and PET-MAD relaxed them, and then, with every mass set to 25 u, melted the middle of the stack at 5000 K, held it at 3200 K for 4.5 ps, cooled it to 1400 K in 9 ps and then to 100 K, and relaxed it. r²SCAN at 500 eV (PAW, Γ point, dipole correction) then relaxed it for up to 12 steps, towards 0.12 eV/Å. Atoms tagged 0 stayed where the potentials put them, and those tagged 2 moved as one body. The undoped stacks' and crystalline oxides' values were calculated beforehand in the DFT code, with the same PAW files. A threshold shift is the vacuum step of a blank, which is the same stack with a layer of HfO₂, less this stack's.", "check_against_measurements": "This method missed its check: for six elements, differences between mean shifts were 0.32 V off, where 0.25 was allowed and predicting no change gives 0.44. That supports a large change's direction, and not its size. The other quantities are unchecked. No measured shift was compared for Nb. No measured shift was compared for Sn.", "limits": "There is no silicon channel, gate metal or fixed charge, and the layer was put at the interface by hand. The potentials have no explicit long-range electrostatics. PET-MAD's energies favour large dipoles more than r²SCAN's do, so it probably exaggerates differences between layers. The slab's free faces can set its gap. The melt's height is fixed by an assumed volume for each oxide, which the added thickness mostly repeats.", "note": "This is one small glass. Its step scatters from glass to glass by 0.6 to 1.2 V, depending on the layer, so only the mean of many is a prediction. A state's shares are as the DFT code divides it among the atoms, and another division would give other shares.", "zero_of_the_shifts": "The blank only adds HfO₂ to HfO₂, which should shift nothing, yet its vacuum step lies 0.26 ± 0.05 V from that of the stack with no layer, for an unknown cause. So the zero of these shifts is unsure by about that much, and those from the blank were mostly more negative than the measured ones. This layer's mean shift is negative from the blank and positive from the stack with no layer, so the calculation doesn't show which way it moves a threshold.", "threshold_shift_of_all_cells_V": {"mean": -0.129, "standard_error": 0.076, "cells": 112, "mean_from_the_stack_with_no_layer": 0.129}, "r2SCAN": {"vacuum_step_hafnia_less_silica_eV": -1.581, "slab_gap_eV": 3.266, "highest_filled_state_shares": {"O": 0.96, "Si": 0.0, "Hf": 0.04, "Sn": 0.0, "Nb": 0.0}, "lowest_empty_state_shares": {"O": 0.55, "Si": 0.02, "Hf": 0.04, "Sn": 0.31, "Nb": 0.08}, "threshold_shift_V": 0.212, "largest_force_left_eV_per_angstrom": 0.059, "dopants": {"Nb": {"effective_coordination_number": 5.69, "oxygen_bond_angstrom": 2.003, "share_of_its_oxygens_on_Si": 0.0, "share_of_its_oxygens_on_Hf": 1.0}, "Sn": {"effective_coordination_number": 4.42, "oxygen_bond_angstrom": 1.986, "share_of_its_oxygens_on_Si": 0.48, "share_of_its_oxygens_on_Hf": 0.52}}, "Si_O_Si_bridges": 42, "oxygens_on_one_Si": 12, "O_O_bonds": 0}, "structure_from_the_learned_potentials": {"cell_angstrom": [10.5, 10.5, 29.0], "elements": "O O Si O O O O Si Si O O Si O O O Si O O Si Si Si O O Si O O O Si O O Si Si O O O O O Si Si O O O Si Si O O Si O O Si O O O O O O O O O Si O Si Si O O O O Si Si O O Si Hf O O O Hf Hf O O O Hf O Hf O Hf Hf O O Hf Hf O O O O Hf O O O O Hf Hf O Hf Hf O O O O O O O O O Hf Hf Hf Hf O O O O O Hf O O Hf O O O O Hf O O O Hf Hf O O O Hf O O O O O Sn O Sn Nb O O O O O O O O O Sn O O Sn O O Sn O Sn Nb", "tags": "1000101110101100011011011111001100111011010100010001010111100101000010001122121211112122222221222112121221121122111212221221111111121222112212211111111111111111111111111", "positions_angstrom": [[9.625, 2.97, 10.039], [0.514, 7.755, 7.849], [7.578, 5.099, 5.888], [5.448, 2.96, 7.242], [10.056, 0.65, 11.188], [6.96, 9.418, 5.671], [8.668, 7.76, 11.119], [8.455, 3.482, 11.056], [2.605, 0.571, 9.268], [1.35, 4.02, 5.304], [0.141, 0.966, 15.35], [0.034, 3.964, 6.288], [1.285, 1.492, 9.398], [0.921, 9.109, 13.585], [3.249, 5.728, 5.534], [6.077, 6.374, 8.142], [7.47, 6.648, 5.314], [10.039, 6.136, 9.766], [10.219, 1.456, 9.784], [3.808, 7.034, 6.298], [5.574, 3.258, 10.573], [5.054, 3.828, 11.997], [5.039, 7.69, 5.469], [4.682, 9.604, 14.207], [7.071, 3.79, 10.235], [7.697, 0.168, 10.606], [5.677, 1.673, 10.336], [4.518, 5.307, 12.506], [6.71, 7.757, 7.575], [0.316, 5.029, 7.479], [6.389, 0.352, 9.673], [0.526, 7.561, 13.886], [4.504, 6.445, 7.672], [2.979, 3.756, 7.375], [4.819, 8.195, 14.983], [3.064, 0.068, 10.731], [8.201, 2.284, 12.123], [4.164, 3.02, 8.199], [10.158, 7.062, 11.147], [0.024, 2.951, 17.912], [4.05, 3.232, 5.051], [2.065, 6.1, 9.179], [5.555, 2.891, 5.636], [8.57, 0.687, 11.893], [9.461, 0.794, 8.482], [3.743, 1.508, 8.607], [9.966, 0.881, 6.952], [5.439, 9.624, 10.118], [0.534, 10.145, 6.64], [2.902, 4.169, 5.784], [2.411, 9.718, 8.379], [6.152, 6.326, 9.722], [6.595, 4.036, 5.124], [3.485, 5.548, 16.675], [0.008, 2.388, 6.676], [4.301, 9.345, 12.65], [3.653, 7.96, 10.454], [3.192, 5.758, 11.635], [10.296, 6.687, 12.73], [0.559, 6.25, 8.49], [9.084, 4.483, 5.722], [4.125, 9.378, 11.038], [1.488, 8.949, 7.294], [4.52, 3.866, 9.51], [8.576, 0.774, 6.142], [6.12, 1.372, 5.461], [6.996, 5.216, 7.423], [7.029, 0.372, 6.397], [2.535, 6.824, 10.566], [2.605, 8.134, 6.408], [6.599, 0.377, 8.021], [6.583, 7.89, 5.95], [0.094, 2.893, 15.858], [2.921, 9.115, 20.304], [6.498, 5.443, 23.941], [1.579, 0.195, 22.135], [4.195, 3.645, 19.813], [2.69, 8.942, 22.417], [5.486, 8.767, 19.963], [9.356, 3.693, 21.936], [9.163, 4.614, 15.997], [9.732, 6.436, 16.64], [7.545, 9.416, 16.321], [9.354, 3.703, 19.729], [4.056, 1.945, 23.905], [1.664, 8.992, 18.592], [0.103, 0.191, 23.522], [4.109, 0.195, 21.941], [9.304, 1.944, 23.896], [2.693, 1.944, 22.426], [7.94, 5.442, 22.413], [9.303, 5.447, 23.892], [6.499, 8.938, 23.941], [2.913, 1.866, 20.273], [1.247, 1.943, 23.949], [5.354, 0.189, 23.526], [4.106, 3.692, 21.942], [8.126, 0.278, 18.452], [1.782, 8.953, 16.622], [6.825, 3.69, 22.134], [7.078, 8.921, 18.203], [5.353, 7.19, 23.519], [0.169, 8.899, 20.035], [5.354, 3.691, 23.527], [7.942, 1.942, 22.419], [8.315, 5.43, 20.318], [0.958, 5.254, 16.627], [1.576, 3.693, 22.136], [1.904, 6.851, 14.306], [5.477, 1.88, 20.225], [9.353, 7.191, 21.93], [6.826, 0.191, 22.132], [0.471, 7.254, 18.187], [4.811, 2.8, 18.024], [4.195, 1.29, 16.822], [0.101, 3.692, 23.524], [9.497, 7.135, 19.812], [2.69, 5.444, 22.419], [1.245, 5.445, 23.943], [9.357, 0.196, 21.934], [0.202, 5.262, 19.575], [4.104, 7.19, 21.935], [6.498, 1.939, 23.945], [4.37, 0.069, 19.908], [8.176, 1.982, 20.291], [2.287, 2.034, 16.724], [9.573, 0.174, 19.856], [5.547, 0.13, 18.113], [0.227, 2.012, 20.141], [3.08, 0.313, 18.31], [6.324, 1.884, 16.334], [0.101, 7.192, 23.516], [8.17, 8.85, 20.153], [1.572, 7.193, 22.124], [4.056, 8.94, 23.892], [7.94, 8.941, 22.411], [6.775, 1.803, 18.694], [6.55, 5.398, 15.799], [6.824, 7.192, 22.124], [1.248, 8.939, 23.941], [1.876, 5.639, 18.436], [9.305, 8.943, 23.887], [4.054, 5.445, 23.897], [3.003, 5.537, 20.307], [2.461, 3.716, 18.706], [8.641, 4.916, 11.778], [7.384, 3.683, 16.203], [5.792, 6.328, 12.46], [7.667, 0.454, 15.093], [4.51, 7.08, 19.783], [3.517, 0.062, 15.018], [4.144, 5.178, 14.086], [0.546, 0.248, 18.384], [5.564, 7.518, 17.828], [3.065, 7.325, 18.556], [1.175, 7.671, 10.976], [8.465, 10.464, 13.311], [1.316, 3.601, 14.481], [8.576, 2.292, 15.286], [1.508, 10.143, 15.145], [5.354, 5.446, 19.626], [9.952, 7.555, 15.124], [2.371, 5.123, 15.039], [8.426, 7.261, 18.023], [5.89, 0.138, 14.294], [7.326, 6.323, 11.249], [7.788, 3.505, 18.207], [5.063, 6.615, 16.115], [1.573, 1.915, 18.703]]}, "structure_after_r2SCAN": {"cell_angstrom": [10.5, 10.5, 29.0], "elements": "O O Si O O O O Si Si O O Si O O O Si O O Si Si Si O O Si O O O Si O O Si Si O O O O O Si Si O O O Si Si O O Si O O Si O O O O O O O O O Si O Si Si O O O O Si Si O O Si Hf O O O Hf Hf O O O Hf O Hf O Hf Hf O O Hf Hf O O O O Hf O O O O Hf Hf O Hf Hf O O O O O O O O O Hf Hf Hf Hf O O O O O Hf O O Hf O O O O Hf O O O Hf Hf O O O Hf O O O O O Sn O Sn Nb O O O O O O O O O Sn O O Sn O O Sn O Sn Nb", "tags": "1000101110101100011011011111001100111011010100010001010111100101000010001122121211112122222221222112121221121122111212221221111111121222112212211111111111111111111111111", "positions_angstrom": [[9.686, 2.949, 10.074], [0.514, 7.755, 7.849], [7.578, 5.099, 5.888], [5.448, 2.96, 7.242], [10.067, 0.582, 11.152], [6.96, 9.418, 5.671], [8.747, 7.743, 11.226], [8.442, 3.402, 11.024], [2.621, 0.56, 9.27], [1.35, 4.02, 5.304], [0.081, 0.66, 15.168], [0.034, 3.964, 6.288], [1.308, 1.479, 9.41], [0.914, 8.803, 13.474], [3.249, 5.728, 5.534], [6.077, 6.374, 8.142], [7.47, 6.648, 5.314], [10.005, 6.128, 9.732], [10.243, 1.435, 9.781], [3.808, 7.034, 6.298], [5.627, 3.202, 10.524], [5.187, 3.856, 11.943], [5.039, 7.69, 5.469], [4.66, 9.308, 14.085], [7.126, 3.619, 10.085], [7.71, 0.106, 10.527], [5.643, 1.601, 10.374], [4.586, 5.308, 12.431], [6.71, 7.757, 7.575], [0.316, 5.029, 7.479], [6.38, 0.32, 9.65], [0.555, 7.261, 13.797], [4.504, 6.445, 7.672], [2.979, 3.756, 7.375], [4.781, 7.911, 14.866], [3.096, 0.011, 10.715], [8.192, 2.185, 12.079], [4.164, 3.02, 8.199], [10.215, 7.01, 11.108], [-0.002, 2.557, 17.695], [4.05, 3.232, 5.051], [2.049, 6.027, 9.164], [5.555, 2.891, 5.636], [8.57, 0.594, 11.821], [9.461, 0.794, 8.482], [3.743, 1.508, 8.607], [9.966, 0.881, 6.952], [5.458, 9.562, 10.052], [0.534, 10.145, 6.64], [2.902, 4.169, 5.784], [2.411, 9.718, 8.379], [6.203, 6.285, 9.726], [6.595, 4.036, 5.124], [3.468, 5.139, 16.52], [0.008, 2.388, 6.676], [4.308, 9.093, 12.526], [3.662, 7.904, 10.267], [3.246, 5.754, 11.592], [10.453, 6.371, 12.577], [0.559, 6.25, 8.49], [9.084, 4.483, 5.722], [4.136, 9.284, 10.932], [1.488, 8.949, 7.294], [4.545, 3.844, 9.513], [8.576, 0.774, 6.142], [6.12, 1.372, 5.461], [6.996, 5.216, 7.423], [7.029, 0.372, 6.397], [2.556, 6.786, 10.508], [2.605, 8.134, 6.408], [6.599, 0.377, 8.021], [6.583, 7.89, 5.95], [0.069, 2.609, 15.656], [2.905, 8.738, 20.079], [6.487, 5.048, 23.714], [1.568, -0.2, 21.908], [4.184, 3.258, 19.595], [2.679, 8.547, 22.19], [5.47, 8.379, 19.728], [9.345, 3.298, 21.71], [9.136, 4.28, 15.783], [9.729, 6.075, 16.451], [7.566, 9.04, 16.122], [9.345, 3.311, 19.502], [4.045, 1.55, 23.679], [1.638, 8.602, 18.39], [0.093, -0.204, 23.296], [4.098, -0.2, 21.714], [9.294, 1.549, 23.67], [2.682, 1.549, 22.199], [7.929, 5.047, 22.187], [9.292, 5.052, 23.666], [6.488, 8.543, 23.715], [2.901, 1.459, 20.051], [1.236, 1.548, 23.723], [5.344, -0.206, 23.3], [4.096, 3.297, 21.715], [8.105, -0.112, 18.24], [1.738, 8.608, 16.421], [6.814, 3.295, 21.908], [7.06, 8.516, 17.99], [5.342, 6.794, 23.293], [0.144, 8.502, 19.816], [5.343, 3.296, 23.3], [7.931, 1.546, 22.192], [8.303, 5.043, 20.098], [0.927, 4.813, 16.425], [1.565, 3.298, 21.909], [1.906, 6.559, 14.293], [5.462, 1.492, 20.006], [9.343, 6.796, 21.703], [6.815, -0.204, 21.905], [0.484, 6.86, 17.965], [4.784, 2.431, 17.818], [4.206, 0.917, 16.608], [0.09, 3.297, 23.298], [9.479, 6.729, 19.597], [2.679, 5.049, 22.193], [1.235, 5.05, 23.717], [9.347, -0.199, 21.708], [0.172, 4.877, 19.327], [4.093, 6.795, 21.709], [6.488, 1.544, 23.719], [4.351, -0.314, 19.685], [8.167, 1.591, 20.064], [2.275, 1.663, 16.517], [9.555, -0.212, 19.633], [5.527, -0.247, 17.891], [0.219, 1.629, 19.923], [3.062, -0.052, 18.082], [6.344, 1.548, 16.189], [0.09, 6.797, 23.29], [8.144, 8.458, 19.929], [1.562, 6.798, 21.898], [4.045, 8.545, 23.665], [7.929, 8.546, 22.185], [6.769, 1.422, 18.479], [6.525, 5.039, 15.588], [6.813, 6.797, 21.898], [1.237, 8.544, 23.715], [1.883, 5.251, 18.219], [9.294, 8.548, 23.66], [4.043, 5.05, 23.67], [2.99, 5.158, 20.075], [2.433, 3.326, 18.525], [8.508, 4.824, 11.788], [7.372, 3.351, 16.021], [5.82, 6.375, 12.455], [7.675, 0.134, 14.978], [4.504, 6.69, 19.556], [3.472, -0.242, 14.849], [4.181, 5.094, 14.005], [0.526, -0.144, 18.183], [5.558, 7.108, 17.59], [3.059, 6.949, 18.334], [1.206, 7.66, 10.906], [8.419, 10.264, 13.17], [1.345, 3.254, 14.247], [8.57, 1.977, 15.122], [1.478, 9.876, 15.015], [5.349, 5.055, 19.42], [9.893, 7.21, 14.944], [2.354, 4.773, 14.87], [8.417, 6.88, 17.806], [5.847, -0.143, 14.255], [7.365, 6.343, 11.262], [7.771, 3.143, 18.01], [5.009, 6.238, 15.86], [1.571, 1.52, 18.484]]}, "run_times": ["melt and quench of 2 cells with the learned potential PET-MAD, 64 runs (169 atoms): 3,264 to 5,570 s each on 4 vCPUs (AMD EPYC, Intel Xeon).", "r²SCAN relaxation, 126 runs (169 atoms): 157 to 1,310 s each on 16 vCPUs (AMD EPYC, Intel Xeon).", "HSE06 single point, 3 runs (169 atoms): 434 to 859 s each on 16 vCPUs (AMD EPYC, Intel Xeon)."]}